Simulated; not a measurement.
{"formula": "CsKAuP", "space_group": "P2_1/m", "property": "electric field gradients and quadrupole couplings", "method": {"name": "r²SCAN+rVV10", "program": "dft", "known_error": "These runs use's own PAW data, which differ from the ground state's."}, "notes": ["The gradients are for atoms at rest. Vzz is the tensor's principal value of largest size. A coupling is the size of eQVzz/h, for the isotope's tabulated quadrupole moment Q (Stone, IAEA, INDC(NDS)-0833, 2021).", "Spin–orbit coupling is left out, which can move the gradients at and beside Au. In our tests it moved some heavy elements' by next to nothing, and Bi's in Bi₂Se₃ by over half."], "caution": "Some of these results are doubtful; see the notes after them.", "structure": {"cell": {"a": 6.178, "b": 6.268, "c": 6.696, "beta": 108.69}, "sites": [["Cs", "2e", 0.4474, 0.25, 0.8268], ["K", "2e", 0.8031, 0.25, 0.5079], ["Au", "2a", 0, 0, 0], ["P", "2e", 0.2044, 0.25, 0.2654]], "relaxed_in": "r²SCAN+rVV10", "starting_structure": "a calculated one from the Open Quantum Materials Database"}, "values": {"sites": {"Cs": {"Vzz_1e21_V_per_m2": -7.89, "asymmetry": 0.95, "isotope": "133Cs", "quadrupole_coupling_size_MHz": 0.654, "highest_NQR_line_MHz": 0.127}, "K": {"Vzz_1e21_V_per_m2": -0.79, "asymmetry": 0.21, "isotope": "39K", "quadrupole_coupling_size_MHz": 1.15, "highest_NQR_line_MHz": 0.579}, "Au": {"Vzz_1e21_V_per_m2": -59.9, "asymmetry": 0.06, "Vzz_axis": "towards a neighbouring P", "isotope": "197Au", "quadrupole_coupling_size_MHz": 792, "highest_NQR_line_MHz": 396}, "P": {"Vzz_1e21_V_per_m2": -3.49, "asymmetry": 0.32}}}, "ground_state": {"method": "r²SCAN+rVV10", "program": "dft", "energy_above_hull_meV_per_atom": 14, "magnetic_order": "none"}, "notes_on_the_results": {"notes": ["Among the atoms of Au, Vzz lies along 2 different directions.", "By Löwdin's projections in the DFT code, Au's d orbitals hold 9.66 electrons, and dxy + dx²−y² − (dxz + dyz)/2 − dz² is +0.18, with z along the axis of Vzz. These counts move charge from anions to cations, so they compare only between sites with like neighbours, and to about 0.03 electron. A positive imbalance makes Vzz more positive, but uneven p orbitals, which aren't counted, often outweigh it.", "The gradient at Au is less sure than the known error says. Those of linear gold(I) were 11 to 38% too small, and those of square-planar gold(III) up to 1.9 mm/s off, most of all where the measured one is near zero.", "Where the asymmetry is near 1, Vzz's sign and axis say little.", "The remaining notes are on the crystal's structure and ground state.", "At its size, the gap in r²SCAN+rVV10 is typically 20 to 40% too narrow, by our tests, and can be under half the real one."]}, "run_times": {"this_property": ["r²SCAN+rVV10 single point with electric field gradients (8 atoms, 150 k-points): 23 s on 4 vCPUs (Intel Xeon).", "r²SCAN+rVV10 single point (8 atoms, 150 k-points): 55 s on 4 vCPUs (Intel Xeon).", "Together these used 5.2 vCPU-minutes."]}}